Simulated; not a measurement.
{"formula": "Ba3Fe2O6", "space_group": "I4/mmm", "property": "surface energy and band edges", "of": {"face": "(1 0 1)", "termination": "FeO, with O at 0.38 Å beneath it as cut"}, "method": {"name": "r²SCAN+U (U = 2.5 eV on Fe) on a slab, with HSE06 for the band edges that are marked so", "program": "dft", "known_error": "Magnets with a gap are untested, and on ten faces of other crystals ionisation energies were on average 0.8 eV too low in r²SCAN and 0.4 eV off in HSE06, and up to 1.7 and 1.1 too low. No slab in those tests had a U."}, "notes": ["The slab was started in the crystal's magnetic order, and no other was tried at the face.", "The band edges are the crystal's own, and leave out the face's states in the gap.", "The moments are sizes, for each element's outermost atoms, however deep those lie. Each is within a sphere whose radius is about 0.4 of its atom's shortest bond, so a change in that bond at the face changes the value by that alone.", "The cut breaks 18.3 Ba–O (2.74 to 2.84 Å) and 4.6 Fe–O (2.03 Å) bonds per nm², for the two new faces together.", "With a U, the d or f electrons at a face may have several states, and no other was sought.", "The slab is bare and stoichiometric. A learned potential (PET-OMat) chose its cut and starting positions, from which r²SCAN+U relaxed it, with its middle held. A reconstruction may have been missed.", "The remaining notes are on the crystal's structure and ground state.", "In our tests on oxides, the gap in r²SCAN with a U missed measured ones by 0.5 eV on average, and was about as often too wide as too narrow.", "r²SCAN+U can choose the wrong magnetic order, or give one to a crystal that really has none."], "values": {"surface_energy_J_per_m2": 0.81, "ionisation_energy_eV": 4.52, "electron_affinity_eV": 2.43, "ionisation_energy_hse06_eV": 5.1, "electron_affinity_hse06_eV": 2.08, "gap_at_face_eV": 1.89, "filled_surface_states_above_valence_top_eV": 0.2, "tensile_surface_stress_averaged_over_directions_N_per_m": 1.9, "outer_atoms_move_out_from_slab_middle_A": {"Fe": -0.19, "O": 0.04}, "moment_within_spheres_of_topmost_atoms_μB": {"Fe": 3.64}, "their_moment_within_spheres_in_the_crystal_μB": {"Fe": 3.72}}, "structure": {"cell": {"a": 4.003, "c": 21.476}, "sites": [["Ba", "2a", 0, 0, 0], ["Ba", "4e", 0, 0, 0.1809], ["Fe", "4e", 0, 0, 0.3963], ["O", "4e", 0, 0, 0.3083], ["O", "8g", 0, 0.5, 0.0872]], "relaxed_in": "r²SCAN+U (U = 2.5 eV on Fe)", "starting_structure": "a calculated one, made by putting other elements into a structure from the Materials Project or the Crystallography Open Database and relaxing it with the learned potential PET-OMat", "slab": {"atoms": 110, "thickness_A": 19.7, "surface_cell": {"a": 8.01, "b": 11.1, "gamma": 100.4}}}, "ground_state": {"method": "r²SCAN+U", "program": "dft", "energy_above_hull_meV_per_atom": 0, "magnetic_order": "antiferromagnetic"}, "run_times": {"this_property": ["The learned potential PET-OMat, first guess at the structure, which DFT may not use (22 atoms): 9 s on 4 vCPUs (AMD EPYC).", "The learned potential PET-OMat, screening and relaxations of candidate slabs, 4 runs: from 59 s (at most 96 atoms, 1 face) to 4.2 min (at most 96 atoms, 9 faces) on 16 vCPUs, summing to 11 min.", "r²SCAN+U relaxation in a fixed cell, 6 runs (spin-polarised, cell with vacuum): from 11 s (22 atoms, 9 k-points, 4 steps) to 2.2 min (110 atoms, 4 k-points, 5 steps) on 16 vCPUs, summing to 6.9 min.", "r²SCAN+U single point, 5 runs (22 atoms, spin-polarised): from 26 s (9 k-points, cell with vacuum) to 40 s (16 k-points, cell with vacuum) on 4 vCPUs (AMD EPYC), summing to 2.5 min.", "r²SCAN+U single point, 7 runs (spin-polarised, cell with vacuum): from 24 s (44 atoms, 16 k-points) to 2.0 min (110 atoms, 6 k-points) on 16 vCPUs, summing to 7.6 min.", "r²SCAN+U single point with band energies, 3 runs (spin-polarised, cell with vacuum): from 69 s (44 atoms, 16 k-points, bands at 28 k-points) to 6.0 min (110 atoms, 6 k-points, bands at 17 k-points) on 16 vCPUs (AMD EPYC), summing to 12 min.", "r²SCAN+U single point with band energies (22 atoms, 20 k-points, bands at 1 k-point, spin-polarised): 17 s on 4 vCPUs (AMD EPYC).", "HSE06 single point with band energies (22 atoms, 20 k-points, bands at 3 k-points, spin-polarised): 34 s on 16 vCPUs (AMD EPYC).", "HSE06 single point, 3 runs (spin-polarised, cell with vacuum): from 70 s (22 atoms, 9 k-points) to 5.4 min (66 atoms, 4 k-points) on 16 vCPUs, summing to 9.2 min.", "Together these used 13 vCPU-hours.", "These runs were for 3 cuts of its faces together."]}}